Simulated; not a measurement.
{"formula": "C8H12O4S", "space_group": "P2_1", "property": "relaxed structure and formation energy", "method": {"name": "r²SCAN+rVV10", "program": "dft", "known_error": "On molecular and organic crystals with hydrogen in our tests, none with a Hubbard U, it put 14 formation energies 0.1 eV per atom below their measured enthalpies, and made volumes 5% too small, on average. Its competing phases and elements may have used any of our builds. Put on one zero, their energies agreed within 0.13 meV per atom in nine of ten, but about one magnetic run in fifty ended in another state."}, "notes": ["The hull is built from a list of measured and predicted phases of these elements, in the same method. Most of those were relaxed by a learned potential and then loosely by DFT, which in a few left the potential's cell as it was.", "The formation energy leaves out zero-point energy, which matters with so much hydrogen.", "The cohesive energy is relative to free atoms, and not to free molecules.", "An organic compound can lie far above the hull and still keep, since its bonds change only over high barriers.", "The groups are judged by their atoms' distances, and leave out bonds to metals.", "A label such as C1 counts that element's sites, in the structure's order.", "The formation energy is relative to graphite, H₂ molecules, O₂ molecules and orthorhombic S₈.", "Our list of phases has no other structure of this formula, so none was compared.", "In a crystal of molecules, the gap in r²SCAN+rVV10 was typically 35 to 45% narrower than by G₀W₀ in our tests."], "values": {"formation_energy_eV_per_atom": -0.367, "energy_above_hull_meV_per_atom": 197, "cohesive_energy_eV_per_atom": 4.53, "band_gap_eV": 4.17, "gap_is_direct": false, "least_direct_gap_eV": 4.23, "density_g_per_cm3": 1.54, "volume_Å3_per_atom": 8.83, "magnetic_order": "none", "covalent_groups_of_non_metals_per_formula_unit": {"C8H12O4S": 1}, "dimensions_of_bonding": 0, "is_polar": true, "nearest_neighbours_Å": {"C–H": 1.09, "C–O": 1.21, "C–S": 1.8}, "neighbours": {"C1": "1 H at 1.09 Å, 1 O at 1.43 Å and 2 C at 1.52 and 1.54 Å", "C2": "1 H at 1.09 Å, 1 O at 1.43 Å, 1 C at 1.52 Å (O–C–C 109°) and 1 S at 1.83 Å", "C3": "2 H at 1.09 Å (109° apart), 1 O at 1.42 Å and 1 C at 1.54 Å (O–C–C 104°)", "C4 and C7": "3 H at 1.09 Å and 1 C at 1.51 to 1.52 Å", "C5": "2 O at 1.42 and 1.44 Å and 2 C at 1.51 and 1.52 Å", "C6": "2 H at 1.09 Å (110° apart), 1 C at 1.51 Å and 1 S at 1.80 Å (C–C–S 107°)", "C8": "2 O at 1.21 and 1.35 Å (121° apart) and 1 C at 1.51 Å", "H1, H2, H3, H4, H5, H6, H7, H8, H9, H10, H11 and H12": "1 C at 1.09 Å", "O1, O2 and O3": "2 C at 1.35 to 1.44 Å (106 to 114° apart)", "O4": "1 C at 1.21 Å", "S": "2 C at 1.80 and 1.83 Å (90° apart)"}, "lowest_mixture_of_other_formulas": [{"formula": "H2O", "space_group": "R-3", "share_of_atoms": 0.48, "formation_energy_eV_per_atom": -1.067, "structure_is_from": "the Materials Project"}, {"formula": "C", "share_of_atoms": 0.28}, {"formula": "CH4", "space_group": "I-43m", "share_of_atoms": 0.2, "formation_energy_eV_per_atom": -0.258, "structure_is_from": "the Materials Project"}, {"formula": "S", "share_of_atoms": 0.04}], "energy_above_that_mixture_meV_per_atom": 197}, "structure": {"cell": {"a": 6.436, "b": 9.194, "c": 7.746, "beta": 105.57}, "sites": [["C", "2a", 0.0737, 0.003, 0.1495], ["C", "2a", 0.0924, 0.9002, 0.0004], ["C", "2a", 0.0992, 0.9248, 0.3297], ["C", "2a", 0.2549, 0.2215, 0.4634], ["C", "2a", 0.3522, 0.1036, 0.3726], ["C", "2a", 0.3904, 0, 0.8688], ["C", "2a", 0.4079, 0.6207, 0.5995], ["C", "2a", 0.458, 0.8862, 0.0128], ["H", "2a", 0.0211, 0.4615, 0.6038], ["H", "2a", 0.0394, 0.3217, 0.0289], ["H", "2a", 0.0809, 0.5599, 0.8945], ["H", "2a", 0.0889, 0.8069, 0.3159], ["H", "2a", 0.0814, 0.2057, 0.4399], ["H", "2a", 0.2807, 0.3273, 0.4091], ["H", "2a", 0.3309, 0.2239, 0.6074], ["H", "2a", 0.326, 0.6153, 0.4566], ["H", "2a", 0.3489, 0.5338, 0.6693], ["H", "2a", 0.3719, 0.7264, 0.6487], ["H", "2a", 0.4578, 0.9733, 0.7575], ["H", "2a", 0.4498, 0.1059, 0.9234], ["O", "2a", 0.2489, 0.1033, 0.1834], ["O", "2a", 0.2917, 0.822, 0.0587], ["O", "2a", 0.3113, 0.9624, 0.431], ["O", "2a", 0.3588, 0.3489, 0.9187], ["S", "2a", 0.1003, -0.006, 0.7939]], "relaxed_in": "r²SCAN+rVV10", "before_relaxation": {"source": "a measured one from the Crystallography Open Database", "space_group": "P2_1", "cell": {"a": 6.553, "b": 9.403, "c": 7.924, "beta": 106.6}, "sites": [["C", "2a", 0.0669, 0, 0.1584], ["C", "2a", 0.08, 0.9064, 0.0101], ["C", "2a", 0.0987, 0.9245, 0.3312], ["C", "2a", 0.2487, 0.2142, 0.4608], ["C", "2a", 0.3418, 0.1007, 0.3756], ["C", "2a", 0.3546, 0.0033, 0.8737], ["C", "2a", 0.4269, 0.617, 0.5996], ["C", "2a", 0.4307, 0.8912, 0.0061], ["H", "2a", 0.0086, 0.453, 0.6129], ["H", "2a", 0.0378, 0.3381, 0.0149], ["H", "2a", 0.0698, 0.5504, 0.8731], ["H", "2a", 0.0915, 0.8222, 0.3144], ["H", "2a", 0.0975, 0.2007, 0.4332], ["H", "2a", 0.2778, 0.3053, 0.4182], ["H", "2a", 0.3106, 0.2099, 0.5861], ["H", "2a", 0.3517, 0.6059, 0.4772], ["H", "2a", 0.3799, 0.5458, 0.667], ["H", "2a", 0.399, 0.7097, 0.6386], ["H", "2a", 0.4049, 0.9856, 0.7718], ["H", "2a", 0.4075, 0.0952, 0.9225], ["O", "2a", 0.2352, 0.0989, 0.192], ["O", "2a", 0.2766, 0.8308, 0.0605], ["O", "2a", 0.3026, 0.966, 0.4331], ["O", "2a", 0.3897, 0.351, 0.937], ["S", "2a", 0.073, 0.0014, 0.8121]]}}, "measured": ["Measured at an unlisted temperature: a = 6.553 Å, b = 9.403 Å, c = 7.924 Å and β = 106.60° (Wu et al., Acta Crystallographica E, 2009; COD 2222490). The relaxed volume is 5.6% smaller. In the measured cell, the relaxed fractional coordinates put every atom but H within 0.27 Å of its measured place, and every H within 0.41 Å. A measured place of H is often rough, above all where it was found with X-rays, which hardly see H and put it too near the atom that it is bonded to. One C atom's nearest C in the measured crystal lies at 1.47 Å, and in the relaxed one those two lie 1.51 Å apart. Either the calculation or the measurement may be at fault, since published coordinates are often much less sure than the cell."], "notes_on_the_results": {"notes": ["DFT reaches this structure both by itself and after a learned potential has taken the relaxation's first steps. No distortion of lower symmetry was looked for, except any that an order of spins or orbitals brings, so the crystal may be unstable against one.", "Its volume ends 6% smaller than in the measured structure from which it began. The calculation leaves out thermal and zero-point expansion.", "The strongest bonds, judged by their lengths, form separate C₈H₁₂O₄S groups, and the shortest contact between those is H–H at 2.14 Å. Between atoms other than H it is C–O at 3.04 Å.", "No moments survive from a start with parallel spins.", "The band gap is indirect, from the zone-boundary point k = (0, 0, 0.5) to the zone-boundary point k = (0.5, 0, −0.5). The least direct gap lies at the zone-boundary point k = (0.5, 0, −0.5). Here k is in the reciprocal axes of the conventional cell."]}, "run_times": {"relaxation_and_ground_state": ["The learned potential PET-MAD, first guess at the structure, which DFT may not use (50 atoms): 24 s on 4 vCPUs (Intel Xeon).", "r²SCAN+rVV10 single point, 2 runs (50 atoms, 20 k-points, spin-polarised): 14 to 20 s each on 16 vCPUs.", "r²SCAN+rVV10 relaxation, 3 runs (50 atoms): from 21 s (20 k-points, 10 steps) to 34 s (20 k-points, 15 steps) on 16 vCPUs (AMD EPYC), summing to 77 s.", "r²SCAN+rVV10 single point with band energies, 2 runs (50 atoms, 24 k-points): 14 s (bands at 20 k-points) and 30 s (bands at 79 k-points) on 16 vCPUs (AMD EPYC).", "Together these used 43 vCPU-minutes."]}}